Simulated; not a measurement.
{"formula": "Mg6Sn2Ge", "space_group": "P-3m1", "property": "band gap", "method": {"name": "HSE06, without phonons or spin–orbit coupling, but for the values that name the coupling", "program": "dft", "known_error": "In our tests on 27 semiconductors to which it gave under 1 eV, HSE06 missed the measured gap by 0.2 eV on average."}, "notes": ["The change that spin–orbit coupling makes to the gap is from HSE06 made self-consistent with it.", "The gap with the coupling is the one to compare with measurement.", "In our tests on 16 gaps under 4 eV, HSE06 with the coupling was 0.2 eV narrower than measured on average, and it can be 1 eV narrower in an ionic crystal."], "values": {"band_gap_eV": 0.32, "gap_type": "indirect", "valence_top_at": "Γ", "conduction_bottom_at": "M", "least_direct_gap_eV": 0.67, "least_direct_gap_at": "Γ", "band_gap_with_spin_orbit_eV": 0.16, "least_direct_gap_with_spin_orbit_eV": 0.51}, "structure": {"cell": {"a": 4.695, "c": 11.47}, "sites": [["Mg", "2c", 0, 0, 0.24], ["Mg", "2d", "1/3", "2/3", 0.076], ["Mg", "2d", "1/3", "2/3", 0.5848], ["Sn", "2d", "1/3", "2/3", 0.3293], ["Ge", "1a", 0, 0, 0]], "relaxed_in": "r²SCAN", "starting_structure": "a calculated one from the Materials Project"}, "ground_state": {"method": "r²SCAN", "program": "dft", "energy_above_hull_meV_per_atom": 14, "band_gap_eV": 0.26, "band_gap_with_spin_orbit_eV": 0.11, "magnetic_order": "none"}, "run_times": {"this_property": ["HSE06 single point (9 atoms, 72 k-points): 9 s on 16 vCPUs (AMD EPYC).", "HSE06 single point with band energies (9 atoms, 72 k-points, bands at 3 k-points): 14 s on 16 vCPUs (AMD EPYC).", "HSE06 single point (9 atoms, 36 k-points): 10 s on 16 vCPUs (AMD EPYC).", "HSE06+SOC single point (9 atoms, 36 k-points): 46 s on 16 vCPUs (AMD EPYC).", "Together these used 21 vCPU-minutes."]}}